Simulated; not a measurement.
{"formula": "RaAuF6", "space_group": "P-1", "property": "relaxed structure and formation energy", "method": {"name": "r²SCAN", "program": "our DFT code", "known_error": "On oxides and halides in our tests, it missed measured formation enthalpies by 0.07 eV per atom and volumes by 1% on average."}, "notes": ["A learned potential took the relaxation's first steps, and DFT finished it. No distortion of lower symmetry was looked for, except any that an order of spins or orbitals brings, so the crystal may be unstable against one.", "The values with spin–orbit coupling rest on a further run, with no atom moved and the spins started along c. All the others leave it out. In our tests on six compounds, our DFT code and VASP differed by 0.01 eV per atom on average in the coupling's effect on the formation energy.", "The hull is built from a list of measured and predicted phases of these elements, in the same method. Most of those were relaxed by a learned potential and then loosely by DFT, which in a few left the potential's cell as it was.", "In our tests the cohesive energies of 22 transition metals missed by 0.4 eV per atom on average, and a compound carries its elements' errors in proportion.", "A label such as F1 counts that element's sites, in the structure's order.", "The formation energy is relative to bcc Ra, fcc Au and F₂ molecules.", "Our list of phases has no other structure of this formula, so none was compared.", "Nearly all the compounds of Ra from which the hull is built are copies of like elements' compounds, so a missing competing phase is likelier than usual.", "Radium has no stable isotope, so this crystal is radioactive.", "Its gap is called direct or indirect in the zone of the magnetic cell, which is twice as large as the crystal's primitive cell and folds its bands.", "r²SCAN can choose the wrong magnetic order, or give one to a crystal that really has none."], "caution": "Some of these results are doubtful; see the notes after them.", "structure": {"cell": {"a": 4.786, "b": 5.107, "c": 5.212, "alpha": 95.82, "beta": 98.1, "gamma": 98.21}, "sites": [["Ra", "1a", 0, 0, 0], ["Au", "1h", 0.5, 0.5, 0.5], ["F", "2i", 0.1621, 0.5623, 0.2762], ["F", "2i", 0.2739, 0.1708, 0.5595], ["F", "2i", 0.4327, 0.7397, 0.8444]], "relaxed_in": "r²SCAN", "before_relaxation": {"source": "a guess, made by putting other elements into another crystal's structure, with its cell estimated from like compounds, by learned potentials and a fit to DFT's volumes", "space_group": "P-1", "cell": {"a": 4.543, "b": 5.138, "c": 5.308, "alpha": 93.55, "beta": 98.19, "gamma": 98.02}, "sites": [["Ra", "1a", 0, 0, 0], ["Au", "1h", 0.5, 0.5, 0.5], ["F", "2i", 0.1347, 0.5555, 0.2754], ["F", "2i", 0.2793, 0.1539, 0.5513], ["F", "2i", 0.4368, 0.7471, 0.8711]]}}, "values": {"formation_energy_eV_per_atom": -2.294, "energy_above_hull_meV_per_atom": 0, "cohesive_energy_eV_per_atom": 3.56, "band_gap_eV": 1.25, "gap_is_direct": false, "least_direct_gap_eV": 1.28, "density_g_per_cm3": 7.2, "volume_Å3_per_atom": 15.48, "magnetic_order": "antiferromagnetic", "kind_of_order_is_decided_in_this_method": true, "net_moment_μB_per_formula_unit": 0.0, "formation_energy_with_spin_orbit_eV_per_atom": -2.316, "band_gap_with_spin_orbit_eV": 1.18, "dimensions_of_bonding": 3, "is_polar": false, "nearest_neighbours_Å": {"Au–F": 1.94, "Ra–F": 2.78}, "neighbours": {"Ra": "12 F at 2.78 to 3.02 Å [RaF₁₂ cuboctahedron]", "Au": "6 F (4 at 1.94 and 2 at 2.16 Å)", "F1": "1 Au at 1.94 Å and 2 Ra at 2.92 and 3.02 Å", "F2": "1 Au at 1.94 Å and 2 Ra at 2.95 and 3.01 Å", "F3": "1 Au at 2.16 Å and 2 Ra at 2.78 and 2.82 Å"}, "shortest_distances_of_other_pairs_Å": {"Ra–Au": 3.77}, "lowest_mixture_of_other_formulas": [{"formula": "RaAu2F12", "space_group": "P-4m2", "share_of_atoms": 0.469, "formation_energy_eV_per_atom": -1.702, "structure_is_by_analogy": true}, {"formula": "RaAu2F8", "space_group": "I-4", "share_of_atoms": 0.344, "formation_energy_eV_per_atom": -2.089, "structure_is_by_analogy": true}, {"formula": "RaF2", "space_group": "Fm-3m", "share_of_atoms": 0.188, "formation_energy_eV_per_atom": -4.072}], "energy_above_that_mixture_meV_per_atom": -15}, "notes_on_the_results": {"notes": ["Through its 12 F, Ra shares faces with 2 Au, edges with 6 Ra, and corners with 6 Au. Through its 6 F, Au shares faces with 2 Ra, and corners with 6 Ra.", "The relaxed crystal is itself among the listed phases, one built by analogy with a form of BaAuF₆.", "Without a U, the gap in r²SCAN of a compound with moments on an open d shell can be several times too narrow."]}, "run_times": {"relaxation_and_ground_state": ["The learned potential PET-MAD, first guess at the structure, which DFT may not use (8 atoms): 12 s on 4 vCPUs (AMD EPYC).", "Our DFT code, r²SCAN single point, 8 runs (8 atoms): from 10 s (120 k-points, light settings) to 74 s (120 k-points, spin-polarised, light settings) on 4 vCPUs, summing to 5.5 min.", "Our DFT code, r²SCAN single point, 10 runs (spin-polarised): from 8 s (16 atoms, 60 k-points, light settings) to 40 s (8 atoms, 384 k-points) on 16 vCPUs, summing to 2.8 min.", "Our DFT code, r²SCAN relaxation, 2 runs (8 atoms, spin-polarised): 26 s (168 k-points, 2 steps) and 2.1 min (160 k-points, 9 steps) on 16 vCPUs.", "Our DFT code, r²SCAN single point with band energies, 3 runs (16 atoms, spin-polarised): from 11 s (24 k-points, bands at 15 k-points) to 48 s (168 k-points, bands at 159 k-points) on 16 vCPUs, summing to 81 s.", "Our DFT code, r²SCAN+SOC single point with band energies (16 atoms, 24 k-points, bands at 15 k-points): 55 s on 16 vCPUs (AMD EPYC).", "Together these used 2.4 vCPU-hours."]}}